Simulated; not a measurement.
{"formula": "LuAlO3", "space_group": "R-3c", "property": "orbital make-up of the electronic states", "method": {"name": "r²SCAN, with Löwdin's projections of the states", "program": "our DFT code", "known_error": "In our tests on 61 crystals, our DFT code and VASP agreed within 0.05 eV on a centre and 1 point on a share nine times in ten, but another choice of orbitals often changes a share by 10 to 60% of itself, and typically moves a centre by 0.1 eV, or by 0.3 for an early metal's d and 0.7 for a metal's p."}, "notes": ["Our DFT code projects the states on free atoms' orbitals, made orthogonal by Löwdin's method, and our own script averages over energy, so counts and shares are approximate.", "A shell's centre is the mean energy of the middle 80% of its filled states, over all its element's atoms, and its marks are the means around their 10% and 90% points. Its count includes its share of the bonds, so a formally empty shell has one too.", "What a shell has below the lowest energy that is counted, as in the 2s bands of N, O and F, is left out, so its count can be short.", "Energies are from the valence-band top, and states are counted down to −12 eV. A shell may have gaps between its marks, so its centre is a mean and needn't be a level. Weight in a distant band can pull a mark far out, and the centre too.", "The shares of the highest filled and the lowest empty state are means over any states that are degenerate with them. Those within 0.3 eV can differ, since a flatter band nearby can outweigh that state.", "The rest of the states lies in shells that aren't named, such as most elements' outer s, or in no orbital, as between the atoms. At the lowest empty state it is so large that the named shells are a poor description. Most metals' empty p shells aren't projected on, so their neighbours' counts and shares take in part of that weight.", "The d shell of Lu is wide enough to take in part of the neighbours' states, so its weight in the filled states can be too high.", "r²SCAN puts Lu's filled 4f levels too high, so their centre is too shallow, and their share of the highest filled states can be too high.", "These states are calculated without spin–orbit coupling, which would split Lu 4f.", "The remaining notes are on the crystal's structure and ground state.", "The gap in r²SCAN is typically 20 to 30% too narrow, by our tests."], "caution": "The crystal's structure or ground state is in some doubt; see the notes after the results.", "structure": {"cell": {"a": 5.225, "c": 12.522}, "sites": [["Lu", "6a", 0, 0, 0.25], ["Al", "6b", 0, 0, 0], ["O", "18e", 0.4168, 0, 0.25]], "relaxed_in": "r²SCAN", "starting_structure": "a calculated one from the Open Quantum Materials Database"}, "values": {"filled_shells": {"Lu 5d": {"electrons_per_atom": 1.2, "centre_eV": -2.92, "lower_mark_eV": -5.2, "upper_mark_eV": -0.8}, "Lu 4f": {"electrons_per_atom": 14.0, "centre_eV": -2.24, "lower_mark_eV": -2.6, "upper_mark_eV": -1.8}, "Al 3p": {"electrons_per_atom": 0.7, "centre_eV": -4.12, "lower_mark_eV": -5.6, "upper_mark_eV": -2.0}, "O 2p": {"electrons_per_atom": 5.1, "centre_eV": -2.45, "lower_mark_eV": -5.1, "upper_mark_eV": -0.6}}, "shares_within_0.3_eV_of_the_valence_band_top_percent": {"O 2p": 93, "Lu 4f": 3, "Lu 5d": 2, "the rest": 2}, "shares_within_0.3_eV_of_the_conduction_band_bottom_percent": {"Lu 5d": 70, "O 2p": 4, "Al 3p": 2, "the rest": 23}, "shares_of_the_highest_filled_state_percent": {"O 2p": 98, "Lu 4f": 1, "the rest": 1}, "shares_of_the_lowest_empty_state_percent": {"Lu 5d": 23, "O 2p": 2, "the rest": 75}}, "ground_state": {"method": "r²SCAN", "program": "our DFT code", "energy_above_hull_meV_per_atom": 63, "magnetic_order": "none"}, "notes_on_the_results": {"notes": ["The remaining notes are on the crystal's structure and ground state.", "Another structure of this formula, one from the Materials Project in space group Pnma, lies 55 meV per atom below the crystal."]}, "run_times": {"this_property": ["Our DFT code, r²SCAN single point with density of states (10 atoms, 6×6×6 k-mesh, 13×13×13 k-mesh for the density of states): 7 s on 16 vCPUs (AMD EPYC)."]}}